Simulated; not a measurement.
{"material": "amorphous Al₅₃B₄₇ oxynitride with 15% N", "nominal_atomic_percent": {"Al": 22.13, "B": 19.62, "N": 8.74, "O": 49.51}, "how_its_cells_were_made": "The learned potential PET-MAD-S 1.6 cooled 6 melts of about 103 atoms (starting temperature 3400 to 3800 K) at 94 to 110 K/ps, with its pressure corrected to DFT's, to 45% of their starting temperature, and then to 300 K in a few ps. VASP, in r²SCAN+rVV10 without spin, then relaxed each glass's atoms and volume at 0 K. Springs kept the hot anions from pairing. So fast a quench leaves more disorder than a real glass has, and the composition may really crystallise or unmix.", "caution": "Some of these results are doubtful; see the notes after them.", "cell": "Number 5 of 6. One cell's values scatter about the glass's.", "atoms_in_the_cell": {"Al": 23, "B": 20, "N": 9, "O": 51}, "structure": {"method": "A learned potential's quench, last relaxed in r²SCAN+rVV10 by our DFT code.", "cubic_cell_side_angstrom": 10.292, "positions_angstrom": {"Al": [[7.04, 8.55, 9.76], [7.89, 5.7, 0.09], [4.41, 8.24, 8.47], [5.41, 4.26, 0.74], [1.68, 7.54, 4.87], [7.89, 7.96, 3.71], [5.8, 5.86, 8.24], [7.92, 0.54, 4.98], [1.01, 5.9, 10.06], [9.43, 9.0, 7.17], [3.58, 0.53, 8.19], [6.52, 0.29, 7.3], [3.05, 2.78, 6.43], [10.04, 2.04, 6.79], [9.6, 3.37, 9.33], [5.06, 1.7, 4.31], [6.44, 1.23, 9.87], [9.69, 2.61, 3.46], [4.45, 4.51, 3.95], [9.26, 5.39, 2.47], [6.87, 10.24, 2.2], [0.59, 0.57, 9.46], [3.37, 1.68, 0.38]], "B": [[8.19, 4.67, 7.56], [6.38, 6.0, 2.44], [0.58, 0.35, 2.12], [8.45, 3.3, 5.61], [5.38, 2.85, 7.95], [8.04, 6.86, 6.54], [2.23, 5.93, 2.64], [0.88, 9.58, 5.75], [4.73, 8.77, 1.02], [2.87, 4.45, 0.86], [1.53, 4.07, 7.85], [1.52, 8.43, 8.62], [1.02, 8.19, 2.26], [4.05, 0.2, 2.55], [3.08, 6.0, 7.05], [3.0, 0.16, 5.25], [7.8, 2.46, 1.18], [7.03, 3.35, 3.63], [6.65, 5.02, 5.57], [9.44, 7.34, 1.15]], "N": [[2.13, 5.51, 1.21], [9.07, 2.07, 5.13], [7.89, 9.74, 3.57], [0.86, 4.34, 9.02], [8.87, 3.64, 6.92], [7.47, 4.04, 4.84], [1.6, 7.16, 3.1], [7.25, 5.61, 6.86], [3.73, 3.52, 0.49]], "O": [[4.92, 9.78, 7.55], [3.91, 3.03, 4.95], [3.13, 1.04, 1.95], [7.92, 2.7, 2.77], [2.73, 4.65, 7.32], [8.68, 7.48, 7.56], [8.93, 3.09, 0.64], [1.43, 7.13, 8.9], [4.13, 6.55, 7.78], [9.84, 1.72, 8.59], [0.95, 9.45, 2.75], [8.3, 7.54, 0.24], [7.2, 10.1, 9.0], [6.14, 7.62, 8.58], [8.1, 7.21, 5.25], [2.14, 9.36, 5.19], [0.35, 9.27, 8.58], [3.8, 0.38, 4.22], [4.18, 8.21, 10.24], [6.46, 7.15, 3.06], [6.15, 5.54, 10.02], [0.41, 7.93, 1.0], [4.06, 9.14, 2.15], [7.53, 5.3, 1.89], [8.08, 10.01, 6.58], [0.29, 0.39, 0.81], [5.49, 4.15, 7.96], [9.69, 5.79, 0.73], [6.52, 2.91, 0.57], [5.43, 5.37, 5.16], [6.26, 1.12, 5.52], [1.32, 2.97, 6.94], [5.41, 0.79, 2.71], [10.1, 4.28, 3.39], [4.14, 2.28, 7.75], [2.26, 1.16, 9.32], [0.46, 1.42, 2.93], [2.89, 0.93, 6.34], [2.71, 9.03, 8.25], [6.44, 1.96, 8.16], [8.41, 4.78, 8.93], [4.7, 0.87, 9.87], [9.11, 7.19, 2.59], [6.16, 9.05, 0.99], [7.63, 1.02, 0.99], [2.91, 5.17, 3.52], [0.24, 8.37, 5.76], [2.46, 6.66, 6.09], [0.33, 0.31, 6.39], [5.22, 5.28, 2.24], [5.7, 3.2, 3.4]]}}, "density": {"method": "The volume that VASP's r²SCAN+rVV10 gave after the learned potential's quench.", "known_error": "It was 4% from the measured density (root mean square) in 45 oxide glasses and dense films.", "g_per_cm3": 2.71}, "thermal_conductivity": {"method": "Calculated by the harmonic theory of Allen and Feldman, in r²SCAN+rVV10 without spin, by our plane-wave PAW DFT code. That relaxed the cell's atoms again at its volume, to 0.003 eV/Å, and found its force constants by perturbation theory, at 500 eV and Γ. They were interpolated to 4×4×4 wavevectors, with the long-ranged forces of the Born charges. A mode's diffusivity sums its couplings to the others by the heat flux, and we gave that sum's delta function a Gaussian's standard deviation of 1.7 meV, which is four spacings of the lower half of the modes. The modes have Bose–Einstein statistics, and the structure is frozen at every temperature. Anharmonicity, the long free paths of sound waves, any electrons' heat and a film's interfaces are left out.", "known_error": "It usually reads low, and it failed its check on films. For about 55 bulk oxide glasses at room temperature, it gave a median 0.8 of the measured value, and 0.65 to 1.1 for eight in ten. About a quarter of those were measured as diffusivities, which we multiplied by our own heat capacities. For 19 oxide and nitride films the median was 0.8 too, but that range was 0.5 to 1.6, and it predicted the changes between one laboratory's films no better than assuming none. In–Zn and In–Ga–Zn oxides read 0.45 to 0.75, and no oxide of Hf or Zr could be checked. Other temperatures are nearly unchecked, and the cold values can be much lower still, as Si₃N₄'s was at 100 K.", "at_300_k_w_per_m_k": 1.07, "along_x_y_and_z_at_300_k_w_per_m_k": [0.932, 1.21, 1.08], "by_temperature_w_per_m_k": {"100 K": 0.44, "150 K": 0.672, "200 K": 0.848, "250 K": 0.978, "300 K": 1.07, "400 K": 1.2, "500 K": 1.28, "600 K": 1.33}}, "dielectric_response": {"method": "Perturbation theory in r²SCAN+rVV10 by our DFT code, on a shifted 2×2×2 mesh, with the ions' part from the harmonic modes at Γ. One soft mode can dominate that part in a cell.", "known_error": "These weren't themselves checked against measurements. In 356 oxide cells both constants were a median 2% above those of a method in VASP, whose static constant erred by about 25% against measured oxides. That one was 1.6 to 1.8 times too high for five of nine films with much La or Zr, and only 0.4 to 0.6 of the four highest measured constants, those of Nb₂O₅, SrTa₂O₆, LaLuO₃ and a bismuth borate.", "electronic_dielectric_constant": 2.78, "static_dielectric_constant": 6.5, "mean_born_charges_e": {"Al": 2.8, "B": 2.16, "N": -1.98, "O": -1.76}}, "notes_on_the_results": {"caution": ["In this cell, as last relaxed in r²SCAN+rVV10 by our DFT code, boron has only two neighbours within 2 Å at 1 of 20 sites. The learned potential's fast quench often leaves such atoms, which a real glass needn't have. In r²SCAN+rVV10, cells with them typically have a harmonic mode at 1,800 to 2,100 cm⁻¹, which cells without them lack."]}, "run_times": ["r²SCAN+rVV10 relaxation, perturbation theory with a field and Allen–Feldman sums in our DFT code (103 atoms): 332 s on 16 vCPUs (AMD EPYC)."]}